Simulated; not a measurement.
{"material": "amorphous Ge₃₇Ga₆Te₅₇", "nominal_atomic_percent": {"Ga": 6.0, "Ge": 37.0, "Te": 57.0}, "how_its_cells_were_made": "A learned potential (a NEP) cooled 6 melts of about 100 atoms (starting temperature 1200 K) at 0.7 to 2.1 K/ps, under 0.3 GPa, and another, PET-MAD, annealed them. VASP, in r²SCAN+rVV10 without spin, then relaxed each glass's atoms and volume at 0 K. The melts were cooled under a load, which was chosen to bring six trial glasses near their measured densities. So fast a quench leaves more disorder than a real glass has, and the composition may really crystallise or unmix.", "remarks": ["Some of these results are doubtful; see the notes after them."], "cells": 5, "density": {"method": "The volume that VASP's r²SCAN+rVV10 gave after the learned potential's quench.", "known_error": "It was about 4% under the measured density in 32 chalcogenide glasses and films.", "g_per_cm3": 5.5}, "thermal_conductivity": {"method": "Calculated by the harmonic theory of Allen and Feldman, in r²SCAN+rVV10 without spin, by our plane-wave PAW DFT code. That relaxed each cell's atoms again at its volume, to 0.003 eV/Å, and found its force constants by perturbation theory, at 420 eV and Γ. They were interpolated to 4×4×4 wavevectors. The long-ranged forces of the Born charges are left out in every cell, where the filled and empty levels at that k-point, which may be a defect's, lie within 0.5 eV, and the levels there are smeared by 0.05 eV. A mode's diffusivity sums its couplings to the others by the heat flux, and we gave that sum's delta function a Gaussian's standard deviation of 0.31 to 0.32 meV, which is four spacings of the lower half of the modes. The modes have Bose–Einstein statistics, and the structure is frozen at every temperature. Anharmonicity, the long free paths of sound waves, any electrons' heat and a film's interfaces are left out.", "known_error": "It usually reads low, and it failed its check on changes. For about 35 chalcogenide glasses and films at room temperature, it gave a median of about 0.75 of the measured value, and 0.6 to 1.15 for eight in ten. Most bulk selenides read about 0.7, as did Ge₂Sb₂Te₅, the best-measured film, while one laboratory's films and two Te-rich glasses mostly read high. It followed the changes among bulk Ge–Ga–Se glasses, but among like tellurides it did worse than assuming none. Other temperatures are unchecked, and many such glasses soften or crystallise below 600 K.", "numerical_tests": "In tests on about ten chalcogenide cells, another k-point moved the value at 300 K by up to 4%, and the recommended 500 eV by about 1% at most. Leaving out the Born charges' forces lowered it by 2 to 6%. VASP's force constants, with our own sum, gave 7% more in one cell. Twice the atoms moved GeSe₂'s by −1 ± 3%.", "at_300_k_w_per_m_k": 0.16, "its_standard_error_over_the_cells": 0.006, "by_cell_at_300_k_w_per_m_k": {"1": 0.14, "2": 0.17, "3": 0.158, "4": 0.178, "5": 0.154}, "thermal_diffusivity_at_300_k_mm2_per_s": 0.125, "by_temperature_w_per_m_k": {"100 K": 0.149, "150 K": 0.156, "200 K": 0.158, "250 K": 0.159, "300 K": 0.16, "400 K": 0.161, "500 K": 0.161, "600 K": 0.161}}, "minimum_thermal_conductivity": {"method": "Cahill and Pohl's formula, for comparison, with the speeds of sound from Voigt's averages of VASP's r²SCAN+rVV10 elastic constants. For those a learned potential proposed how the ions follow a strain.", "known_error": "It reads high. For about 35 chalcogenides, the value at 300 K was a median 1.3 times the measured one, and 1.1 to 2.1 for eight in ten. Such cells' Young's moduli average about 14% under the measured ones, so the speeds are probably a little low.", "longitudinal_and_transverse_speeds_km_per_s": [2.5, 1.37], "at_300_k_w_per_m_k": 0.29, "at_high_temperature_w_per_m_k": 0.29}, "thermodynamics": {"method": "Our harmonic sums over the same r²SCAN+rVV10 modes of our DFT code, at constant volume.", "known_error": "They weren't checked against measurements. They leave out anharmonicity, expansion, the glass transition and the configurational entropy.", "heat_capacity_j_per_g_k": {"100 K": 0.189, "150 K": 0.214, "200 K": 0.225, "250 K": 0.23, "300 K": 0.233, "400 K": 0.236, "500 K": 0.238, "600 K": 0.238}, "vibrational_entropy_at_300_k_j_per_k_and_mole_of_atoms": 45.8, "zero_point_energy_mev_per_atom": 20.8}, "vibrations": {"method": "Our sums over the same harmonic r²SCAN+rVV10 modes and Allen–Feldman diffusivities of our DFT code, with the cells pooled. A participation ratio is 1 where all atoms share a mode's energy equally.", "known_error": "They weren't checked against measurements. In four cells of various glasses, VASP's wavenumbers agreed within about 5 cm⁻¹ (root mean square). So small a cell describes the lowest band poorly, and overstates a localised mode's participation ratio.", "columns": ["per cent of the modes", "their mean diffusivity in mm²/s", "per cent of the conductivity at 300 K", "their mean participation ratio at Γ"], "by_wavenumber_per_cm": {"0 to 20": [2.2, 0.586, 10.4, 0.37], "20 to 40": [9.6, 0.303, 24.0, 0.47], "40 to 60": [14.9, 0.212, 25.8, 0.48], "60 to 80": [15.1, 0.164, 20.3, 0.49], "80 to 100": [9.9, 0.099, 8.0, 0.38], "100 to 120": [6.1, 0.048, 2.3, 0.19], "120 to 140": [7.9, 0.049, 3.1, 0.23], "140 to 160": [7.3, 0.03, 1.7, 0.16], "160 to 180": [7.8, 0.03, 1.8, 0.15], "180 to 200": [6.9, 0.021, 1.1, 0.12], "200 to 220": [6.4, 0.017, 0.8, 0.09], "220 to 240": [4.5, 0.011, 0.4, 0.06], "240 to 260": [1.2, 0.006, 0.1, 0.04], "260 to 280": [0.3, 0.0, 0.0, 0.03]}}, "notes_on_the_results": {"remarks": ["1 of the 6 melts showed Bragg peaks at first, and ended amorphous only when cooled again, faster.", "1 of the 6 melts ended with crystallites or stacked layers, and is left out."]}, "run_times": ["r²SCAN+rVV10 relaxation, perturbation theory and Allen–Feldman sums in our DFT code, 5 runs (100 atoms): 2,458 to 6,076 s each on 16 vCPUs (AMD EPYC)."]}